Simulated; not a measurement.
{"formula": "LaNi2RuGa4", "space_group": "R-3m", "property": "electric field gradients and quadrupole couplings", "method": {"name": "r²SCAN", "program": "our DFT code", "known_error": "In our tests on 74 crystals, 83 quadrupole couplings of various elements lay typically 10% from the measured ones, and within 25% four times in five, though small ones can be far off."}, "notes": ["The gradients are for atoms at rest. Vzz is the tensor's principal value of largest size. A coupling is the size of eQVzz/h, for the isotope's tabulated quadrupole moment Q (Stone, IAEA, INDC(NDS)-0833, 2021). A site's number counts its element's sites in the structure's order.", "The gradient at Ni is less sure than the known error says. In our repeats of gradients over 0.3 × 10²¹ V/m² that passed our other checks, our DFT code's and VASP's sizes differed by over a quarter at 17 of 48 sites of Ni and 12 of 44 of Ir, against 4% of all others."], "caution": "Some of these results are doubtful; see the notes after them.", "structure": {"cell": {"a": 4.093, "c": 27.396}, "sites": [["La", "3a", 0, 0, 0], ["Ni", "6c", 0, 0, 0.228], ["Ru", "3b", 0, 0, 0.5], ["Ga", "6c", 0, 0, 0.1318], ["Ga", "6c", 0, 0, 0.4074]], "relaxed_in": "r²SCAN", "starting_structure": "a calculated one from the Alexandria database"}, "values": {"sites": {"La": {"Vzz_1e21_V_per_m2": 4.69, "asymmetry": 0.0, "isotope": "139La", "quadrupole_coupling_size_MHz": 23.4, "highest_NQR_line_MHz": 5.01}, "Ni": {"Vzz_1e21_V_per_m2": -0.95, "asymmetry": 0.0, "isotope": "61Ni", "quadrupole_coupling_size_MHz": 3.72, "highest_NQR_line_MHz": 1.86}, "Ru": {"Vzz_1e21_V_per_m2": -1.67, "asymmetry": 0.0, "isotope": "101Ru", "quadrupole_coupling_size_MHz": 18.5, "highest_NQR_line_MHz": 5.56}, "Ga1": {"Vzz_1e21_V_per_m2": 7.43, "asymmetry": 0.0, "Vzz_axis": "along c (towards a neighbouring Ni)", "isotope": "69Ga", "quadrupole_coupling_size_MHz": 30.7, "highest_NQR_line_MHz": 15.4}, "Ga2": {"Vzz_1e21_V_per_m2": -6.38, "asymmetry": 0.0, "Vzz_axis": "along c (towards a neighbouring Ru)", "isotope": "69Ga", "quadrupole_coupling_size_MHz": 26.4, "highest_NQR_line_MHz": 13.2}}}, "ground_state": {"method": "r²SCAN", "program": "our DFT code", "energy_above_hull_meV_per_atom": 67, "magnetic_order": "none"}, "notes_on_the_results": {"notes": ["By Löwdin's projections, Ga1's p orbital along the axis of Vzz holds 0.68 electrons, and the two across it 0.79 each on average; Ga2's p orbital along the axis of Vzz holds 0.85 electrons, and the two across it 0.75 each on average. These counts move charge from anions to cations, so they compare only between sites with like neighbours, and to about 0.03 electron. In our tests an imbalance of under 0.2 electron followed the gradient poorly.", "At La, Ni and Ru, a coarser mesh of k-points may change the gradient by up to a quarter, or by 0.04 × 10²¹ V/m² where it is small."]}, "run_times": {"this_property": ["Our DFT code, r²SCAN single point with electric field gradients, 2 runs (8 atoms): 10 s (1,728 k-points) and 20 s (3,267 k-points) on 16 vCPUs (AMD EPYC).", "Our DFT code, r²SCAN single point (8 atoms, 722 k-points): 27 s on 4 vCPUs (AMD EPYC).", "Together these used 9.8 vCPU-minutes."]}}